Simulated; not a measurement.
{"formula": "C9H9CuNO2S", "space_group": "P-1", "property": "relaxed structure and formation energy", "method": {"name": "r²SCAN+rVV10", "program": "dft", "known_error": "On molecular and organic crystals with hydrogen in our tests, none with a Hubbard U, it put 14 formation energies 0.1 eV per atom below their measured enthalpies, and made volumes 5% too small, on average. Its competing phases and elements may have used any of our builds. Put on one zero, their energies agreed within 0.13 meV per atom in nine of ten, but about one magnetic run in fifty ended in another state."}, "notes": ["The hull is built from a list of measured and predicted phases of these elements, in the same method. Most of those were relaxed by a learned potential and then loosely by DFT, which in a few left the potential's cell as it was.", "In our tests the cohesive energies of 22 transition metals missed by 0.4 eV per atom on average, and a compound carries its elements' errors in proportion.", "The formation energy leaves out zero-point energy, which matters with so much hydrogen.", "The cohesive energy is relative to free atoms, and not to free molecules.", "An organic compound can lie far above the hull and still keep, since its bonds change only over high barriers.", "The groups are judged by their atoms' distances, and leave out bonds to metals.", "A label such as H1 counts that element's sites, in the structure's order.", "The formation energy is relative to N₂ molecules, H₂ molecules, fcc Cu, graphite, O₂ molecules and orthorhombic S₈.", "Our list of phases has no other structure of this formula, so none was compared.", "r²SCAN binds monovalent Cu in oxides too weakly against divalent Cu and the metal, by about 0.1 eV for each Cu atom in our test against measurement. So it makes Cu₂O unstable against CuO and Cu, though the real one is stable.", "Its gap is called direct or indirect in the zone of the magnetic cell, which is twice as large as the crystal's primitive cell and folds its bands.", "Without a U, the gap in r²SCAN+rVV10 of a compound with moments on an open d shell can be several times too narrow.", "r²SCAN+rVV10 can choose the wrong magnetic order, or give one to a crystal that really has none."], "caution": "Some of these results are doubtful; see the notes after them.", "structure": {"cell": {"a": 5.661, "b": 8.197, "c": 10.505, "alpha": 85.17, "beta": 75.03, "gamma": 70.07}, "sites": [["N", "2i", 0.0661, 0.0164, 0.2639], ["H", "2i", 0.0066, 0.317, 0.1956], ["H", "2i", 0.1094, 0.3811, 0.3243], ["H", "2i", 0.1387, 0.0147, 0.5529], ["H", "2i", 0.2762, 0.4066, 0.914], ["H", "2i", 0.3388, 0.6622, 0.497], ["H", "2i", 0.3983, 0.1598, 0.4798], ["H", "2i", 0.3974, 0.5449, 0.2749], ["H", "2i", 0.4294, 0.3589, 0.1118], ["H", "2i", 0.4368, 0.7936, 0.7735], ["Cu", "2i", 0.261, 0.9566, 0.0848], ["C", "2i", 0.0811, 0.057, 0.655], ["C", "2i", 0.1483, 0.2531, 0.808], ["C", "2i", 0.1512, 0.2781, 0.2537], ["C", "2i", 0.1914, 0.179, 0.6832], ["C", "2i", 0.3035, 0.3514, 0.8188], ["C", "2i", 0.3732, 0.2154, 0.5745], ["C", "2i", 0.4213, 0.2387, 0.1656], ["C", "2i", 0.4848, 0.381, 0.7115], ["C", "2i", 0.4805, 0.6856, 0.4127], ["O", "2i", 0.1222, 0.1325, 0.3339], ["O", "2i", 0.4747, 0.1034, 0.0793], ["S", "2i", 0.0836, 0.7645, 0.0527]], "relaxed_in": "r²SCAN+rVV10", "before_relaxation": {"source": "a measured one from the Crystallography Open Database", "space_group": "P-1", "cell": {"a": 5.737, "b": 8.304, "c": 10.552, "alpha": 84.99, "beta": 74.9, "gamma": 70.66}, "sites": [["N", "2i", 0.0671, 0.0135, 0.2633], ["H", "2i", 0.0301, 0.3047, 0.1973], ["H", "2i", 0.1163, 0.3717, 0.3097], ["H", "2i", 0.1239, 0.0264, 0.5673], ["H", "2i", 0.2702, 0.4013, 0.9037], ["H", "2i", 0.3639, 0.6632, 0.4812], ["H", "2i", 0.3952, 0.1712, 0.4948], ["H", "2i", 0.4262, 0.5504, 0.2738], ["H", "2i", 0.4394, 0.3362, 0.1168], ["H", "2i", 0.4562, 0.8008, 0.7777], ["Cu", "2i", 0.2648, 0.9567, 0.0821], ["C", "2i", 0.0809, 0.0579, 0.6569], ["C", "2i", 0.1434, 0.2535, 0.8096], ["C", "2i", 0.153, 0.2728, 0.2531], ["C", "2i", 0.1899, 0.18, 0.686], ["C", "2i", 0.2941, 0.3532, 0.821], ["C", "2i", 0.3712, 0.2163, 0.5787], ["C", "2i", 0.4202, 0.2329, 0.1669], ["C", "2i", 0.4746, 0.3826, 0.7153], ["C", "2i", 0.4866, 0.6851, 0.408], ["O", "2i", 0.1194, 0.1294, 0.3345], ["O", "2i", 0.4728, 0.101, 0.0796], ["S", "2i", 0.0873, 0.7655, 0.051]]}}, "values": {"formation_energy_eV_per_atom": -0.09, "energy_above_hull_meV_per_atom": 309, "cohesive_energy_eV_per_atom": 4.79, "band_gap_eV": 1.39, "gap_is_direct": false, "least_direct_gap_eV": 1.42, "density_g_per_cm3": 1.94, "volume_Å3_per_atom": 9.63, "magnetic_order": "antiferromagnetic", "kind_of_order_is_decided_in_this_method": true, "net_moment_μB_per_formula_unit": 0.0, "covalent_groups_of_non_metals_per_formula_unit": {"C9H9NO2S": 1}, "dimensions_of_bonding": 0, "is_polar": false, "nearest_neighbours_Å": {"H–C": 1.08, "N–C": 1.29, "C–C": 1.38, "C–O": 1.39, "N–O": 1.41, "C–S": 1.73, "N–Cu": 1.93}, "neighbours": {"N": "1 C at 1.29 Å, 1 O at 1.41 Å (C–N–O 109°) and 1 Cu at 1.93 Å", "H1, H2, H3, H4, H5, H6, H7, H8 and H9": "1 C at 1.08 to 1.10 Å", "Cu": "1 N at 1.93 Å, 2 O at 1.94 and 1.96 Å and 1 S at 2.22 Å [CuNO₂S square, angles 75 to 97°; 1 more S at 3.00 Å]", "C1": "1 H at 1.09 Å, 1 N at 1.29 Å and 1 C at 1.43 Å (N–C–C 128°)", "C2": "2 C at 1.41 and 1.42 Å (118° apart) and 1 S at 1.73 Å", "C3 and C7": "2 H at 1.09 to 1.10 Å (107 to 109° apart), 1 O at 1.39 to 1.43 Å and 1 C at 1.51 Å (O–C–C 110 to 112°)", "C4": "3 C (1 at 1.41, 1 at 1.42 and 1 at 1.43 Å)", "C5, C6, C8 and C9": "1 H at 1.08 to 1.09 Å and 2 C at 1.38 to 1.41 Å (C–C–C 119 to 122°)", "O1": "1 N at 1.41 Å and 1 C at 1.43 Å (N–O–C 111°)", "O2": "1 C at 1.39 Å and 2 Cu at 1.94 and 1.96 Å", "S": "1 C at 1.73 Å and 1 Cu at 2.22 Å (C–S–Cu 111°)"}, "shortest_distances_of_other_pairs_Å": {"Cu–Cu": 3.1}, "lowest_mixture_of_other_formulas": [{"formula": "C", "share_of_atoms": 0.377}, {"formula": "H2O", "space_group": "R-3", "share_of_atoms": 0.217, "formation_energy_eV_per_atom": -1.067, "structure_is_from": "the Materials Project"}, {"formula": "(NH4)2S", "space_group": "Fm-3m", "share_of_atoms": 0.159, "formation_energy_eV_per_atom": -0.377, "structure_is_from": "OQMD"}, {"formula": "NH3·H2O", "space_group": "Pbca", "share_of_atoms": 0.101, "formation_energy_eV_per_atom": -0.675}, {"formula": "CH4", "space_group": "I-43m", "share_of_atoms": 0.072, "formation_energy_eV_per_atom": -0.258, "structure_is_from": "the Materials Project"}, {"formula": "Cu3S2", "space_group": "P-42_1m", "share_of_atoms": 0.072, "formation_energy_eV_per_atom": -0.267, "structure_is_by_analogy": true}], "energy_above_that_mixture_meV_per_atom": 309}, "measured": ["Measured at 120 K: a = 5.737 Å, b = 8.304 Å, c = 10.552 Å, α = 84.99°, β = 74.90° and γ = 70.66° (Inorganic Chemistry, 2008; COD 4304111). The relaxed volume is 3.3% smaller. In the measured cell, the relaxed fractional coordinates put every atom but H within 0.06 Å of its measured place, and every H within 0.20 Å. A measured place of H is often rough, above all where it was found with X-rays, which hardly see H and put it too near the atom that it is bonded to.", "Measured: volume 9.96 Å³/atom (120 K, diffraction)."], "notes_on_the_results": {"notes": ["DFT reaches this structure both by itself and after a learned potential has taken the relaxation's first steps. No distortion of lower symmetry was looked for, except any that an order of spins or orbitals brings, so the crystal may be unstable against one.", "Some of its opposed spins lie within one molecule or ion, so they may only be paired there, with no long-range order.", "Through its 2 O and 1 S, Cu shares an edge with 1 Cu. That count leaves out N and C.", "The strongest bonds, judged by their lengths, form separate Cu₂C₁₈O₄N₂H₁₈S₂ groups, and the shortest contact between those is H–H at 2.23 Å. Between atoms other than H it is Cu–S at 3.00 Å."]}, "run_times": {"relaxation_and_ground_state": ["The learned potential PET-MAD, first guess at the structure, which DFT may not use (46 atoms): 38 s on 4 vCPUs (AMD EPYC).", "r²SCAN+rVV10 single point, 25 runs: from 7 s (46 atoms, 32 k-points, light settings) to 43 s (46 atoms, 128 k-points, spin-polarised) on 16 vCPUs, summing to 7.6 min.", "r²SCAN+rVV10 relaxation, 6 runs: from 36 s (46 atoms, 24 k-points, spin-polarised, 10 steps) to 66 s (92 atoms, 12 k-points, spin-polarised, 14 steps) on 16 vCPUs, summing to 5.0 min.", "r²SCAN+rVV10 single point with band energies, 2 runs (92 atoms, 48 k-points, spin-polarised): 82 s (bands at 68 k-points) and 2.3 min (bands at 83 k-points) on 16 vCPUs (AMD EPYC).", "Together these used 4.4 vCPU-hours."]}}